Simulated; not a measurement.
{"formula": "Ca2Au3Bi", "space_group": "P6/mmm", "property": "optical response and colour of a metal", "method": {"name": "r²SCAN", "program": "dft", "known_error": "In our tests on 21 metals, its reflectance near 633 nm missed the measured one by 4 percentage points in the median, but by 19 to 28 in copper, TiN and AuAl₂, and in an earlier test by 38 in VN."}, "notes": ["The spectrum is that of independent particles, without local fields or spin–orbit coupling. The free electrons' damping isn't calculated, but taken as 0.1 eV. The transitions between bands are smeared by 0.1 eV, and their lifetimes, which would smooth peaks and dips, are left out.", "A reflectance is a flat surface's at normal incidence, and the colour is that of its mirror reflection in daylight. They and ε are means over polarisations. The film is free-standing and has that mean ε, and the sunlight is AM1.5G. The sphere is far smaller than the wavelength, and a value for a range is a mean over photon energy. The dip is the lowest clear local minimum from 390 to 750 nm, and its place is only rough.", "r²SCAN puts the filled d bands of Au too high, so any transitions from them begin too low, in a true metal by some tenths of an eV.", "The lowest plasmon is taken as the first energy at which ε₁ rises through zero with an ε₂ under 2, or under 5 if that zero is sharp. The strongest peak of energy loss can lie far higher."], "structure": {"cell": {"a": 9.681, "c": 3.562}, "sites": [["Ca", "1a", 0, 0, 0], ["Ca", "3f", 0.5, 0, 0], ["Au", "6m", 0.1624, 0.3248, 0.5], ["Bi", "2d", "1/3", "2/3", 0.5]], "relaxed_in": "r²SCAN", "starting_structure": "a calculated one from the Alexandria database"}, "values": {"unscreened_plasma_energy_of_free_electrons_eV": 4.58, "least_unscreened_plasma_energy_over_polarisations_eV": 3.93, "polarisation_of_plasmon_and_onset": "along c", "lowest_plasmon_eV": 2.0, "interband_onset_eV": null, "width_of_clear_window_above_plasmon_eV": 0.0, "reflectance_percent": {"450 nm": 41, "550 nm": 36, "633 nm": 48, "650 nm": 52}, "permittivity_at_633_nm": {"ε1": -3.4, "ε2": 12}, "dip_in_reflectance": {"wavelength_nm": 550, "reflectance_percent": 36}, "interband_ε2": {"0.5 eV": 25, "0.75 eV": 24, "1 eV": 19, "1.25 eV": 16, "1.5 eV": 15, "2 eV": 11, "3 eV": 13, "5 eV": 5.4}, "plasmonic_quality_−ε1/ε2_at_633_nm": 0.29, "colour_CIELAB": {"L*": 68, "a*": 8, "b*": -2, "C*": 8}, "sunlight_absorbed_by_an_opaque_piece_percent": 43, "daylight_through_a_10_nm_film_percent": 44, "width_of_hyperbolic_range_eV": 0.0, "absorption_of_a_small_sphere_in_water_um2_per_um3": {"400 to 700 nm": 19, "700 to 1350 nm": 9.8}, "mean_interband_ε2_from_800_to_2500_nm": 20}, "ground_state": {"method": "r²SCAN", "program": "dft", "energy_above_hull_meV_per_atom": 99, "magnetic_order": "none"}, "notes_on_the_results": {"notes": ["The free electrons' plasma energy is 4.58 eV (3.9 across c and 5.7 along c). The plasmon is given for light polarised along c, where the crystal conducts best. With the transitions between bands, the lowest plasmon lies at 2.00 eV, where that polarisation's ε₁ rises through zero and ε₂, with the free electrons' part, is 1.6. By axis, the lowest plasmons are: none under 8 eV (a zero at 1.42 eV is too damped) across c and 2.00 eV along c.", "Up to 8 eV, the mean ε₂ of the transitions between bands has a local peak of 14 at 3.2 eV. For light polarised along c, the ε₂ of the transitions between bands is already over 1 at 0.3 eV, the lowest energy that is looked at, so no onset is given. It is over 1 at the plasmon, so no clear window, in which it would stay under 1, opens there.", "At 633 nm, by axis, ε is −4.8 + 17i across c and −0.59 + 1.6i along c. Depending on the polarisation, it reflects 57% across c and 29% along c, a contrast of 28 points.", "Between 0.5 and 5 eV, a small sphere of it in water absorbs with its most prominent peak at 1.78 eV, where its cross-section for each volume is 38 μm² per μm³ and ε is −3.3 + 2.0i. By 5 eV that cross-section has risen further, to 85. The sphere's plasmon needs ε₁ near −3.5 and a small ε₂.", "From 6.22 eV to 7.84 eV, ε₁ is negative for one polarisation and positive for another, and that is the widest of several such stretches. But to count as hyperbolic it has to be larger in size than ε₂ in both, and no such range is 0.05 eV wide. Within that stretch it comes nearest at 7.16 eV, where ε is −1.5 + 3.1i across c and 1.2 + 3.3i along c."]}, "run_times": {"this_property": ["r²SCAN single point with independent-particle optics (12 atoms, 300 k-points, 194 bands, k·p interpolation between the k-points): 4.9 min on 4 vCPUs (Intel Xeon)."]}}